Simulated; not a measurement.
{"title": "HF breaking the Si–Si back bond of (*Si)₂Si(OH)₂, on Si(111), with one H on each top Si atom (after 1 H₂O)", "sort": "cleavage of a back bond", "process": "chemical etching, by neutral molecules or atoms in a vacuum, with no ions, light or solvent", "equation": "(*Si)₂Si(OH)₂ + HF(g) → (*Si)SiF(OH)₂ + *SiH", "notation": "A star marks an atom that is bound to the rest of the solid, a dot a dangling bond, and (g) one molecule or atom in the gas.", "surface": "Si(111), with one H on each top Si atom. On the reacting Si atom, OH took the place of H. The surface had already been through (*Si)₃Si(OH) + H₂O(g) → (*Si)₂Si(OH)₂ + *SiH. Each earlier step gave the lowest such product that a search found, whatever its barrier.", "molecules": ["HF, hydrogen fluoride"], "series": [{"series": "A molecule breaks one of a surface atom's bonds (the proton's relay: none; the surface: Si(111), with one H on each top Si atom; the site: 1; the bond: to *Si (a back bond); the atom's end groups: (OH)₂; the atom's bonds to the solid: 2; the earlier steps: 1 × H₂O)", "what_changes": "the etchant", "here": "HF"}, {"series": "A molecule breaks one of a surface atom's bonds (the etchant: HF; the proton's relay: none; the atom's end groups: (OH)₂; the atom's bonds to the solid: 2; the earlier steps: 1 × H₂O; the kind of bond: one to the solid)", "what_changes": "the surface and its site, and where an atom has unlike bonds the one that breaks", "here": "Si(111), with one H on each top Si atom; site 1; (*Si)₂Si(OH)₂; bond to *Si (a back bond)"}, {"series": "A molecule breaks one of a surface atom's bonds (the etchant: HF; the proton's relay: none; the surface: Si(111), with one H on each top Si atom; the site: 1; the atom's end groups at first: (OH); the kind of bond: one to the solid; the earlier steps' gas: H₂O)", "what_changes": "the number of earlier steps on that atom", "here": "1, (*Si)₂Si(OH)₂, bond to *Si (a back bond)"}], "method": {"slab": "The slab was cut from the bulk crystal, with 3 bilayers and an H-capped back. The lowest bilayer and its H are held. For this record DFT relaxed all but the 27 held atoms of the slab's 76 (Si₅₄H₂₀O₂), in a periodic cell of 11.53 by 11.53 Å at 120° (1.15 nm²) that is 25 Å high.", "dft": "Plane-wave PAW DFT, with a cutoff of 570 eV (around which the plane waves fade out), a 2×2 mesh of k-points shifted from Γ by 0.5 and 0.5 of a step, Gaussian smearing of 0.01 eV and a dipole correction. Each gas is one molecule in a box, at the same cutoff. Structures were converged on r²SCAN+rVV10's own forces, to 0.03 eV/Å unless a doubt says otherwise, by our optimiser, in which a learned potential only chooses the next point. Each energy is then a single point with a search for lower electronic states, magnetic ones included. The values in HSE06-D3(BJ), rev-vdW-DF2 and RPBE are such single points on r²SCAN+rVV10's structures, and not those methods' own minima or saddles. RPBE has no dispersion term, so can put a state that dispersion binds, as it does a large adsorbed molecule, far too high.", "search": "Paths were searched with the potential PET-MAD (PET-MAD-S 1.6, learned from r²SCAN without spin), with D3(BJ) added. From 2 choices of reacting atoms it relaxed 106 poses with the bonds half made, tried to climb from 12 of them to saddles, and drove the bonds from 10 other starts, and found 18 paths, repeats included. 5 of the lowest paths were then tried in DFT. Each saddle has a negative curvature in DFT, and was followed down on both sides. A lower path, or another reaction altogether, may exist. Any barrier between the gas and the path's start wasn't searched for in DFT. Beside those counts, a second search from 32 new starts, with another learned potential, offered DFT one further path. The lowest product was also sought by a second search, from new starts. ", "clusters": "A value “on a cluster” is the slab's in HSE06-D3(BJ), plus the named method's less HSE06-D3(BJ)'s on H15FO2Si6, which is cut from each structure around the reacting atoms, with H on its 10 cut bonds. A gas is its own cluster. Those runs are the DFT code's, all-electron and scalar-relativistic, with the functionals in x2c-TZVPPall with added diffuse functions, and with no counterpoise correction. CCSD(T) is on restricted Hartree–Fock orbitals, with a frozen core and frozen natural orbitals, in x2c-TZVPPall, and MP2 adds the step to x2c-QZVPPall with diffuse functions, without extrapolating. Whatever the cluster leaves out, such as most of a molecule's binding by dispersion, stays the hybrid's. As a test of the cut, the change from r²SCAN+rVV10 to HSE06-D3(BJ) in the barrier differs by 0.04 eV between cluster and slab, or 3% of that value.", "zero_point_terms": "They are harmonic, from the vibrations of 14 atoms at and around the reacting bonds, with all the others held.", "warnings": "The optimiser's points go through the program's interface for dynamics, which can warn of a trajectory's energy whenever the search jumps to an unrelated structure. A real change of electronic state at a given structure shows against its single point, and is then listed as a doubt."}, "known_errors": ["Where 17 saddles from the same search were set against experiments, mostly for small molecules on silicon and metals, r²SCAN+rVV10's energy from the gas was off by 0.38 eV on average (70% of their mean size), and too low in 16. Against seven measured activation energies of eliminations from silanes, halodisilanes and germanes in the gas, r²SCAN+rVV10 with zero-point terms was off by 0.18 eV on average (8%), and missed our mark on the changes between like reactions (0.28 eV off, or about 100% of their mean size). On those molecules ωB97M-V (7%) and CCSD(T) (5%) met our marks. The highest step of one atom's removal didn't predict the measured activation energies of eight whole etches of Si and SiO₂, and missed our mark. Three of those, all by halogens or their atoms, had a stage for which no path to a stable product was found, and the other five were off by 0.8 eV on average (about 80%).", "In a random 44 steps with a whole barrier, a harder search from another seed moved that by a mean 0.04 eV (3%), and lowered no highest saddle by over 0.05 eV, but in two it found only a barrier 0.3 or 0.5 eV (5 or 48%) higher. Of eight with a partial or stray path, it lowered one by 1.05 eV (75% of those barriers' mean). Of 11 with no barrier, it gave a saddle in one. ", "Energies are electronic ones, extrapolated to no smearing, with no zero-point, thermal or entropy terms and no spin–orbit coupling. They hold for this slab and coverage, and the slab's size wasn't varied for this case.", "A surface that earlier steps prepared may not be in its lowest form. "], "reacting_bonds": {"mechanism_searched": "The reacting Si atom gains F, and the Si atom from which it parts gains H.", "site_and_mechanism": "directly", "bonds_to_form": ["Si46–F77", "Si45–H78"], "bonds_to_break": ["F77–H78", "Si46–Si45"]}, "outcome": "Two saddles were found on the path. On the way other bonds change, and later change back (in intermediate 1, O72–H78 formed). A proton is held on the way by the surface's own O, so the surface helps this path as a base or a relay would. ", "values": [{"quantity": "barrier", "definition": "The energy of saddle 2 less that of the path's start. It's the path's largest rise from a minimum to a later saddle.", "eV": {"r²SCAN+rVV10": 1.31, "CCSD(T) on a cluster": 1.43, "HSE06-D3(BJ)": 1.36, "rev-vdW-DF2": 1.32, "RPBE": 1.47, "ωB97M-V on a cluster": 1.31}, "agreement": "The slab's 3 methods with dispersion span 0.05 eV, or 4% of r²SCAN+rVV10's value.", "zero_point_term_to_add_eV": {"r²SCAN+rVV10": -0.04}}, {"quantity": "saddle's energy from the gas", "definition": "The energy of saddle 2 less that of the reactants apart. It's negative where the saddle lies below the gas's level.", "eV": {"r²SCAN+rVV10": 0.79, "CCSD(T) on a cluster": 0.97, "HSE06-D3(BJ)": 0.86, "rev-vdW-DF2": 0.83, "RPBE": 1.18, "ωB97M-V on a cluster": 0.82}, "agreement": "The slab's 3 methods with dispersion agree on the sign, and span 0.07 eV, or 9% of r²SCAN+rVV10's value. RPBE, without dispersion, has the same sign as r²SCAN+rVV10.", "zero_point_term_to_add_eV": {"r²SCAN+rVV10": 0.05}}, {"quantity": "reverse barrier", "definition": "The energy of saddle 2 less that of the path's end. It's the largest such rise on the way back from the path's end.", "eV": {"r²SCAN+rVV10": 2.02, "CCSD(T) on a cluster": 2.15, "HSE06-D3(BJ)": 1.88, "rev-vdW-DF2": 1.9, "RPBE": 1.93, "ωB97M-V on a cluster": 2.08}, "agreement": "The slab's 3 methods with dispersion span 0.14 eV, or 7% of r²SCAN+rVV10's value.", "zero_point_term_to_add_eV": {"r²SCAN+rVV10": 0.03}}, {"quantity": "adsorption energy", "definition": "The energy of the path's start less that of the reactants apart. It's negative where the gas binds, before it reacts. Only places near the reacting sites were searched.", "eV": {"r²SCAN+rVV10": -0.53, "CCSD(T) on a cluster": -0.46, "HSE06-D3(BJ)": -0.5, "rev-vdW-DF2": -0.5, "RPBE": -0.29, "ωB97M-V on a cluster": -0.48}, "agreement": "The slab's 3 methods with dispersion agree on the sign, and span 0.03 eV, or 6% of r²SCAN+rVV10's value. RPBE, without dispersion, has the same sign as r²SCAN+rVV10.", "zero_point_term_to_add_eV": {"r²SCAN+rVV10": 0.09}}, {"quantity": "reaction energy", "definition": "The energy of the path's end less that of the reactants apart. It's negative where the step releases energy. The product is the minimum in which this path ends, and may not be the lowest.", "eV": {"r²SCAN+rVV10": -1.24, "CCSD(T) on a cluster": -1.18, "HSE06-D3(BJ)": -1.02, "rev-vdW-DF2": -1.07, "RPBE": -0.76, "ωB97M-V on a cluster": -1.26}, "agreement": "The slab's 3 methods with dispersion agree on the sign, and span 0.22 eV, or 18% of r²SCAN+rVV10's value. RPBE, without dispersion, has the same sign as r²SCAN+rVV10.", "zero_point_term_to_add_eV": {"r²SCAN+rVV10": 0.02}}], "rate_constants": {"about": "log₁₀ of rates in s⁻¹ over one saddle at one site, by harmonic transition-state theory. Each takes its method's energies, and r²SCAN+rVV10's quantum vibrations of the atoms that the zero-point terms cover, with those under 50 cm⁻¹ raised to that. The spread is that of the methods with dispersion. It isn't the whole error, since tunnelling, other paths, anharmonic motion and the other atoms' entropy are left out. None is given where a barrier is too low for the theory, or from a molecule that the method binds by under 3kT. They haven't been checked against measurements, and aren't rates of growth or etching.", "tables": [{"of": "From the gas over saddle 2. It's for a free site and an ideal gas at 1 Torr, and holds while adsorbed molecules mostly desorb again. None is given where they would mostly fill the site.", "rates": [{"celsius": 25, "log10_per_second": {"r²SCAN+rVV10": -11.2, "CCSD(T) on a cluster": -14.3, "HSE06-D3(BJ)": -12.5, "rev-vdW-DF2": -11.9, "RPBE": -17.8, "ωB97M-V on a cluster": -11.9}, "spread_in_decades": 3.1}, {"celsius": 250, "log10_per_second": {"r²SCAN+rVV10": -5.4, "CCSD(T) on a cluster": -7.1, "HSE06-D3(BJ)": -6.2, "rev-vdW-DF2": -5.8, "RPBE": -9.2, "ωB97M-V on a cluster": -5.8}, "spread_in_decades": 1.7}, {"celsius": 600, "log10_per_second": {"r²SCAN+rVV10": -2.3, "CCSD(T) on a cluster": -3.3, "HSE06-D3(BJ)": -2.7, "rev-vdW-DF2": -2.5, "RPBE": -4.5, "ωB97M-V on a cluster": -2.5}, "spread_in_decades": 1.0}]}, {"of": "From the path's start over saddle 2. The molecule can desorb instead, so this doesn't rank gases by how readily they react.", "rates": [{"celsius": 25, "log10_per_second": {"r²SCAN+rVV10": -9.6, "CCSD(T) on a cluster": -11.5, "HSE06-D3(BJ)": -10.4, "rev-vdW-DF2": -9.8, "RPBE": -12.2, "ωB97M-V on a cluster": -9.5}, "spread_in_decades": 2.0}, {"celsius": 250, "log10_per_second": {"r²SCAN+rVV10": -0.4, "CCSD(T) on a cluster": -1.5, "HSE06-D3(BJ)": -0.8, "rev-vdW-DF2": -0.5, "RPBE": -1.9, "ωB97M-V on a cluster": -0.3}, "spread_in_decades": 1.2}, {"celsius": 600, "log10_per_second": {"r²SCAN+rVV10": 4.5, "CCSD(T) on a cluster": 3.9, "HSE06-D3(BJ)": 4.3, "rev-vdW-DF2": 4.5, "RPBE": null, "ωB97M-V on a cluster": 4.6}, "spread_in_decades": 0.7}]}, {"of": "Backwards from the path's end over saddle 2.", "rates": [{"celsius": 25, "log10_per_second": {"r²SCAN+rVV10": -22.4, "CCSD(T) on a cluster": -24.6, "HSE06-D3(BJ)": -20.1, "rev-vdW-DF2": -20.4, "RPBE": -20.9, "ωB97M-V on a cluster": -23.4}, "spread_in_decades": 4.5}, {"celsius": 250, "log10_per_second": {"r²SCAN+rVV10": -7.6, "CCSD(T) on a cluster": -8.8, "HSE06-D3(BJ)": -6.2, "rev-vdW-DF2": -6.4, "RPBE": -6.7, "ωB97M-V on a cluster": -8.1}, "spread_in_decades": 2.6}, {"celsius": 600, "log10_per_second": {"r²SCAN+rVV10": 0.3, "CCSD(T) on a cluster": -0.4, "HSE06-D3(BJ)": 1.1, "rev-vdW-DF2": 1.0, "RPBE": 0.8, "ωB97M-V on a cluster": 0.0}, "spread_in_decades": 1.5}]}]}, "notes": ["A separate search over sites and conformers found no product of this equation alone that lies more than 0.05 eV below this path's."], "states": {"about": "All of these are r²SCAN+rVV10's, unless a key names another method. An atom's number is its place in the cell, and a bonded neighbour is any atom within about 1.3 times the sum of the covalent radii, which at a saddle can be a mere contact. Energies count from the surface before the step, with any arriving gas far away. An imaginary wavenumber is from DFT's curvature along a direction that the optimiser's model gave, so its size is a lower limit. Stiff vibrations are the harmonic ones above 1300 cm⁻¹, of the atoms around the reacting bonds alone. Bader's charges are left out where their basins were doubtful, and on a slab with covalent bonds between like atoms, where their signs can mislead. Löwdin's are on another scale, and are too positive by the electrons that their orbitals miss, as their mean shows. A slab's gap and edges are those of the whole thin slab at its k-points, surface states and underside included, so they aren't the material's own. Those points omit Γ, so they can overstate even the slab's gap, and serve only to compare states. Where a molecule has no bound empty level, its LUMO is a state of its box. The dipole is the whole cell's, and is positive where its positive end is on top.", "in_order": [{"state": "the surface before the step", "is": "a minimum", "lengths_Å": {"Si46–Si45": 2.38}, "stiff_vibrations_per_cm": [2122, 2145, 3819, 3837], "bonded_neighbours_Å": {"Si45": "Si54 2.35, Si48 2.35, Si46 2.38, Si30 2.39", "Si46": "O74 1.66, O72 1.66, Si43 2.38, Si45 2.38"}, "loewdin_charges_e": {"Si45": -0.06, "Si46": 1.09, "mean of all atoms": 0.04}, "gap_eV": {"r²SCAN+rVV10": 1.48, "HSE06-D3(BJ)": 1.9}, "band_edges_from_the_vacuum_eV": {"r²SCAN+rVV10": {"highest_filled": -4.96, "lowest_empty": -3.48}, "HSE06-D3(BJ)": {"highest_filled": -5.21, "lowest_empty": -3.31}}, "dipole_e_Å": 0.07}, {"state": "the arriving gas", "is": "a molecule of HF", "lengths_Å": {"F77–H78": 0.92}, "stiff_vibrations_per_cm": [4095], "bonded_neighbours_Å": {"F77": "H78 0.92", "H78": "F77 0.92"}, "loewdin_charges_e": {"F77": -0.46, "H78": 0.53, "mean of all atoms": 0.04}, "homo_lumo_gap_eV": {"r²SCAN+rVV10": 9.73, "HSE06-D3(BJ)": 10.74}}, {"state": "the path's start", "is": "a minimum", "energy_eV": -0.53, "lengths_Å": {"Si46–F77": 3.42, "Si45–H78": 4.51, "F77–H78": 0.96, "Si46–Si45": 2.38}, "stiff_vibrations_per_cm": [2127, 2151, 3326, 3623, 3815], "bonded_neighbours_Å": {"Si45": "Si54 2.35, Si48 2.35, Si46 2.38, Si30 2.39", "Si46": "O74 1.65, O72 1.69, Si45 2.38, Si43 2.38", "F77": "H78 0.96", "H78": "F77 0.96"}, "loewdin_charges_e": {"Si45": -0.05, "Si46": 1.07, "F77": -0.48, "H78": 0.47, "mean of all atoms": 0.04}, "gap_eV": {"r²SCAN+rVV10": 1.48, "HSE06-D3(BJ)": 1.9}, "dipole_e_Å": -0.27}, {"state": "saddle 1", "is": "a saddle", "energy_eV": 0.48, "lengths_Å": {"Si46–F77": 2.09, "Si45–H78": 3.34, "F77–H78": 1.36, "Si46–Si45": 2.39}, "angles_deg": {"H78–F77–Si46": 71, "Si45–Si46–F77": 79, "F77–H78–Si45": 58, "Si46–Si45–H78": 38}, "imaginary_wavenumber_per_cm": 395, "stiff_vibrations_per_cm": [1315, 2121, 2186, 2405, 3659, 3795], "bonded_neighbours_Å": {"Si45": "Si54 2.35, Si48 2.35, Si46 2.39, Si30 2.40", "Si46": "O74 1.65, O72 1.84, F77 2.09, Si45 2.39, Si43 2.42", "F77": "Si46 2.09", "H78": "O72 1.06"}, "loewdin_charges_e": {"Si45": 0.0, "Si46": 1.08, "F77": -0.57, "H78": 0.43, "mean of all atoms": 0.04}, "gap_eV": {"r²SCAN+rVV10": 1.47, "HSE06-D3(BJ)": 1.89}, "dipole_e_Å": 0.08, "other_bonds_since_the_reactants": "O72–H78 formed"}, {"state": "intermediate 1", "is": "a minimum", "energy_eV": -0.12, "lengths_Å": {"Si46–F77": 1.66, "Si45–H78": 3.02, "F77–H78": 2.85, "Si46–Si45": 2.48}, "other_bonds_since_the_reactants": "O72–H78 formed"}, {"state": "saddle 2", "is": "a saddle", "energy_eV": 0.79, "lengths_Å": {"Si46–F77": 1.59, "Si45–H78": 2.13, "F77–H78": 2.74, "Si46–Si45": 3.35}, "angles_deg": {"H78–F77–Si46": 54, "Si45–Si46–F77": 82, "F77–H78–Si45": 91, "Si46–Si45–H78": 40}, "imaginary_wavenumber_per_cm": 178, "stiff_vibrations_per_cm": [1456, 2072, 2122, 2439, 3580, 3842], "bonded_neighbours_Å": {"Si45": "Si48 2.34, Si54 2.35, Si30 2.36", "Si46": "F77 1.59, O74 1.63, O72 1.80, Si43 2.35", "F77": "Si46 1.59", "H78": "O72 1.04"}, "loewdin_charges_e": {"Si45": -0.3, "Si46": 1.42, "F77": -0.47, "H78": 0.36, "mean of all atoms": 0.04}, "gap_eV": {"r²SCAN+rVV10": 1.09, "HSE06-D3(BJ)": 1.48}, "dipole_e_Å": 0.41, "other_bonds_since_the_reactants": "O72–H78 formed"}, {"state": "the path's end", "is": "a minimum", "energy_eV": -1.24, "lengths_Å": {"Si46–F77": 1.59, "Si45–H78": 1.47, "F77–H78": 3.44, "Si46–Si45": 3.92}, "stiff_vibrations_per_cm": [2110, 2158, 2253, 3833, 3840], "bonded_neighbours_Å": {"Si45": "H78 1.47, Si30 2.32, Si54 2.32, Si48 2.33", "Si46": "F77 1.59, O72 1.63, O74 1.63, Si43 2.39", "F77": "Si46 1.59", "H78": "Si45 1.47"}, "loewdin_charges_e": {"Si45": 0.15, "Si46": 1.56, "F77": -0.48, "H78": -0.08, "mean of all atoms": 0.04}, "gap_eV": {"r²SCAN+rVV10": 1.5, "HSE06-D3(BJ)": 1.93}, "dipole_e_Å": -0.09}]}, "structures": {"about": "Positions in Å of the reacting groups and the atoms that hold them, with the vacuum along +z. The minima and saddles are r²SCAN+rVV10's. The slab is periodic in its plane, so two bonded atoms may be printed a cell apart.", "the path's start": "Si30 3.84 2.26 11.49; Si43 1.86 5.51 13.87; Si45 3.78 2.18 13.88; Si46 3.34 4.14 15.15; Si48 5.72 1.07 14.57; Si54 1.85 1.00 14.51; O72 2.44 3.63 16.49; O74 4.57 4.85 15.99; F77 3.63 4.43 18.55; H78 3.03 4.04 17.92", "saddle 1": "Si30 3.84 2.27 11.52; Si43 1.88 5.47 13.90; Si45 3.80 2.20 13.92; Si46 3.37 4.13 15.26; Si48 5.74 1.05 14.58; Si54 1.85 1.04 14.52; O72 2.15 3.78 16.59; O74 4.29 5.25 16.05; F77 4.14 2.81 16.70; H78 2.84 3.08 16.99", "saddle 2": "Si30 3.82 2.23 11.50; Si43 1.87 5.64 13.95; Si45 3.71 2.35 13.86; Si46 3.06 4.96 15.86; Si48 5.63 1.17 14.51; Si54 1.89 0.97 14.42; O72 2.50 3.38 16.52; O74 2.46 5.92 17.04; F77 4.59 4.77 16.25; H78 2.79 2.77 15.74", "the path's end": "Si30 3.84 2.17 11.35; Si43 1.84 5.60 14.04; Si45 3.76 2.15 13.67; Si46 2.88 5.08 16.13; Si48 5.70 1.19 14.53; Si54 1.85 1.11 14.48; O72 3.34 3.56 16.49; O74 1.77 5.49 17.25; F77 4.19 5.95 16.39; H78 3.61 3.59 13.95"}, "run_times": ["relaxations with the learned potential PET-MAD and D3(BJ), 2 runs (73 to 76 atoms): 78 to 123 s each on 8 vCPUs (AMD EPYC, Intel Xeon).", "r²SCAN+rVV10 relaxation, with the learned potential PET-MAD choosing the steps, 15 runs (73 to 78 atoms): 27 to 101 s each on 16 vCPUs (AMD EPYC, AMD EPYC 9755, Intel Xeon).", "r²SCAN+rVV10 single point, with a search for lower electronic states, 23 runs (73 to 78 atoms): 36 to 147 s each on 16 vCPUs (AMD EPYC, AMD EPYC 9755, Intel Xeon).", "search for the lowest product with the learned potential PET-MAD and D3(BJ), 2 runs (76 to 78 atoms): 187 to 272 s each on 16 vCPUs (Intel Xeon).", "r²SCAN+rVV10 relaxation of a molecule in the DFT code, with the learned potential PET-MAD choosing the steps, 2 runs (2 to 3 atoms): 9 to 11 s each on 8 vCPUs (AMD EPYC).", "r²SCAN+rVV10 single point of a molecule in the DFT code, with a search for lower electronic states, 2 runs (2 to 3 atoms): 13 to 17 s each on 8 vCPUs (AMD EPYC).", "search for the step's paths with the learned potential PET-MAD and D3(BJ) (78 atoms): 1,055 s on 16 vCPUs (AMD EPYC).", "starts for a second search with the learned potential PET-MAD and D3(BJ) (78 atoms): 215 s on 8 vCPUs (AMD EPYC).", "searches for saddles and their ends with a learned potential, and not DFT (78 atoms): 37 s on one shared H100.", "single points on a second search's paths with the learned potential PET-MAD and D3(BJ) (78 atoms): 29 s on 4 vCPUs (Intel Xeon).", "r²SCAN+rVV10 search for saddles and their ends in the DFT code, with the learned potential PET-MAD choosing the steps (78 atoms): 746 s on 16 vCPUs (AMD EPYC).", "first guesses at the step's saddles with the learned potential PET-MAD and D3(BJ) (78 atoms): 349 s on 16 vCPUs (AMD EPYC).", "relaxations with a learned potential, and not DFT (78 atoms): 28 s on one shared H100.", "checks of the proposed structures with the learned potential PET-MAD and D3(BJ) (78 atoms): 16 s on 8 vCPUs (AMD EPYC).", "rev-vdW-DF2 single point of a molecule in the DFT code, with a search for lower electronic states (2 atoms): 9 s on 8 vCPUs (AMD EPYC).", "RPBE single point of a molecule in the DFT code, with a search for lower electronic states (2 atoms): 6 s on 8 vCPUs (AMD EPYC).", "HSE06-D3(BJ) single point of a molecule in the DFT code, with a search for lower electronic states (2 atoms): 12 s on 8 vCPUs (AMD EPYC).", "ωB97M-V single point of a molecule in the DFT code, with a search for lower electronic states (2 atoms): 30 s on 8 vCPUs (AMD EPYC).", "rev-vdW-DF2 single point, with a search for lower electronic states (76 atoms): 39 s on 16 vCPUs (AMD EPYC).", "RPBE single point, with a search for lower electronic states (76 atoms): 29 s on 16 vCPUs (AMD EPYC).", "HSE06-D3(BJ) single point, with a search for lower electronic states (76 atoms): 13 s on one H200.", "ωB97M-V single point, with a search for lower electronic states (76 atoms): 34 s on one H200.", "rev-vdW-DF2 single points on 3 structures in the DFT code, with a search for lower electronic states (78 atoms): 171 s on 16 vCPUs (Intel Xeon).", "RPBE single points on 3 structures in the DFT code, with a search for lower electronic states (78 atoms): 81 s on 16 vCPUs (AMD EPYC).", "HSE06-D3(BJ) single points on 3 structures in the DFT code, with a search for lower electronic states (78 atoms): 39 s on one H200.", "ωB97M-V single points on 3 structures in the DFT code, with a search for lower electronic states (78 atoms): 115 s on one H200.", "r²SCAN+rVV10 force constants by finite differences in the DFT code, 8 runs (76 to 78 atoms): 431 to 1,242 s each on 16 vCPUs (AMD EPYC, AMD EPYC 9755).", "r²SCAN+rVV10 force constants by finite differences in the DFT code (2 atoms): 25 s on 8 vCPUs (AMD EPYC).", "r²SCAN+rVV10 search for a saddle and its ends in the DFT code, with the learned potential PET-MAD choosing the steps, 2 runs (78 atoms): 449 to 672 s each on 16 vCPUs (AMD EPYC 9755).", "rev-vdW-DF2 single points on 4 structures in the DFT code, with a search for lower electronic states (78 atoms): 335 s on 16 vCPUs (AMD EPYC 9755).", "RPBE single points on 4 structures in the DFT code, with a search for lower electronic states (78 atoms): 261 s on 16 vCPUs (AMD EPYC 9755).", "HSE06-D3(BJ) single points on 4 structures in the DFT code, with a search for lower electronic states (78 atoms): 56 s on one H100.", "single points of a molecule or a capped cluster in HSE06-D3(BJ), ωB97M-V, r²SCAN+rVV10, in a triple-zeta basis, in the DFT code, 6 runs (2 to 24 atoms): 3 to 41 s each on 8 vCPUs (AMD EPYC, AMD EPYC 9755).", "CCSD(T) of a molecule or a capped cluster in a triple-zeta basis, with MP2 in a quadruple-zeta one, in the DFT code, 5 runs (22 to 24 atoms): 213 to 300 s each on 16 vCPUs (AMD EPYC 9755, Intel Xeon).", "CCSD(T) of a molecule or a capped cluster in a triple-zeta basis, with MP2 in a quadruple-zeta one, in the DFT code (2 atoms): 4 s on 8 vCPUs (AMD EPYC)."]}